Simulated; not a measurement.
{"what": "the N 1s, Ti 2p, Ta 4f and O 1s XPS lines at a defect", "defect": "N in place of O", "place": "2.0 Å from the electrode's outer plane at interface 1", "stack": "amorphous Ta₂O₅ between TiN(001) electrodes with 5.2 more O per nm²", "series": ["XPS lines: Impurities in place of O at interface 1, in a stack of amorphous Ta₂O₅ between TiN(001) electrodes with 5.2 more O per nm², by the element"], "model": "The clean cell has 282 atoms and an area of 116 Å², with sides of 10.8 and 10.8 Å. It repeats the electrode and the oxide with no vacuum, so it's a shorted capacitor with two interfaces, whose outer planes of metal are 21.3 Å apart. The electrode is 5 atomic planes of rock-salt TiN(001). It has r²SCAN's lattice. The oxide has 6 O atoms beyond its formula for each interface. So thin a glass lies partly in layers along the electrodes. The learned potential PET-MAD melted the oxide and cooled it over 19 ps to its bulk's density, with springs that kept the electrode whole and the layers from mixing. r²SCAN took the lowest of 3 such stacks, tried 28 local disturbances on it (none of the last round lowered it by over 0.06 eV), and relaxed its atoms and period. It is one model, and a real interface has many structures. A barrier comes from a straight line through the oxide's inner potentials, extended towards the metal, though in a glass they can bend. ", "method": "XPS binding energies by ΔSCF in VASP 6.6.1, with plane waves to 420 eV and PAW potentials, in the meta-GGA r²SCAN, the meta-GGA LAK and the GGA PBEsol, each self-consistent. A binding energy is the total energy with one core electron taken from one atom, less the ground state's, with the atoms held. The valence electrons relax about the hole. The hole is spherical and has no spin, and the other core electrons are frozen, so there are no multiplets, spin–orbit splittings, satellites or widths. The structures were relaxed beforehand in our DFT code's r²SCAN. The runs have the one k-point (¼, ¼, 0), 0.2 eV of Gaussian smearing and no spin. The electron goes to the Fermi level, so the cell stays neutral. The hole's periodic images are removed by this study's own model of a Gaussian charge between grounded plates, with the oxide's calculated optical permittivity. The metal's electrons screen the hole, partly on its own atom, whose gain is counted in the bands within about 1 eV of the Fermi level. Holes are made only in the metal and within about 5.5 Å of it, since in so small a cell a further one and its images can pull the oxide's conduction band down to the Fermi level. The defect has the lowest form that a search found near its site, from starts that were built by rule or proposed by learned potentials. It's named as it was built, and its bonds show what it became. Only a few of the added and near atoms have a hole. Most near ones were picked for a bond to an added atom or for the largest change of their potential in our DFT code, so they aren't typical. The Fermi level sets its charge. Its own images are removed by that model too, with the static permittivity and a charge that is fitted to the far atoms' levels. The PAW files are N, O, Ta_sv_GW and Ti_sv. Where mixing didn't settle, a run went on by direct minimisation, and any error from FEXCP is that first try's.", "known_errors": "Against measurements, this study's HSE06 values (r²SCAN's at metals) were off on average by 0.32 eV (28.4%) in 55 shifts of atoms at interfaces or defects (with the right sign in 50 of the 51 of 0.3 eV or more), 0.33 eV (12.1%) in 16 shifts between layers (with the right sign in 16 of the 16 of 0.3 eV or more) and 0.42 eV (42% of a typical shift of 1 eV) in 38 lines counted from another element's or from a metal's Fermi level. Our marks are 25% with nine right signs in ten for each of the first two groups, and 0.5 eV for the third. By those, the first misses. Without GeO₂'s values, whose miss led us to change Ge's PAW file, the first group was 0.29 eV (26.6%) off, and the first misses. 49 more measured values have no calculated one. A measured peak's assignment to a bonding is itself often inferred, and some were measured on another shell, as Ga's and Ge's 3d. Of the shifts in the first two groups, O's 12 were 0.50 eV (32.1%) off. As a test of the frozen core, HSE06's shifts between gas molecules were set against all-electron ΔSCF in PySCF: N 1s was, on average over 5 shifts, 0.07 eV (2%) off; Ti 2p was, in one shift, 0.29 eV (7%) too large; Ta 4f was, in one shift, 0.02 eV (1%) too small; O 1s was, on average over 15 shifts, 0.02 eV (1%) off. The oxide's binding energies include this model's interface dipole, and are probably too high: against 18 measurements, such stacks' barriers for electrons in our DFT code's HSE06 were 0.8 eV off on average (25%) with oxidised interfaces and 1.3 eV (42%) with stoichiometric ones, mostly too low. In r²SCAN, in two stacks on Ru, a 4 × 4 mesh of k-points lowered the metal's line by 0.12 to 0.13 eV, which can be most of a metal atom's shift, and six of the oxide's by up to 0.06 eV (6% of a shift of 1 eV). In four stacks, twice the area moved eight of the oxide's lines by −0.07 to +0.12 eV. It raised most those whose hole draws part of an electron into the oxide, as happens where the barrier is low. ", "notes": ["No value is given where the hole and its periodic images pull an empty level of the oxide down to the Fermi level, and so draw electrons from the metal, which sudden photoemission need not do. That is so in r²SCAN, LAK and PBEsol for Ta149 in the clean stack and Ta157 in the clean stack.", "A hole within 3.5 Å of the metal can take much of an electron from it. Its value is then that of this well-screened state, which lies up to about 1 eV under the poorly screened one, may hold only part of the line's intensity, and doesn't count in a mean line. That is so in r²SCAN, LAK and PBEsol for Ta224 in the clean stack."], "conventions": "A shift is positive where the binding energy is higher, and counts from a layer's mean line in the clean stack: N 1s and Ti 2p from that of the electrode and Ta 4f and O 1s from that of the amorphous Ta₂O₅. A mean line is that of the layer's regular inner atoms, with their mean initial state and the mean screening of up to three of them. In the oxide they are those 3 to 5.5 Å from the metal, which screens them more than it would a thick film, and so unevenly that this zero is uncertain by a few tenths of an eV. A shift's initial-state part is that of the core's Kohn–Sham level in the ground state, and its final-state part is the rest, which comes from how the hole is screened. Each binding energy is calculated as a difference from the same line in a gas, and put on an absolute scale by the measured N 1s at 405.56 eV in NH₃ (as given in Huang, J. Chem. Theory Comput., 20, 7990, 2024), Ti 2p₃/₂ at 465.4 eV in TiCl₄ (as given in Kahk, Faraday Discuss., 236, 364, 2022) and O 1s at 539.9 eV in H₂O (as given in Huang, J. Chem. Theory Comput., 20, 7990, 2024). A shift uses no measured value. Bader charges are our DFT code's, in r²SCAN, without the hole. Atoms keep their numbers in the clean stack. A depth counts from the plane that divides two layers, which an interface's own atoms can lie on either side of. Added atoms follow the last. A change is an atom's binding energy with the defect, less its own in the clean stack. Places in Å count from the defect's centre, with z across the layers.", "mean_lines_of_the_clean_stack": [{"line": "Ti 2p", "layer": "electrode", "inner_atoms": 13, "of_which_a_hole_counts_in_the_mean": 1, "shift_eV": "the zero", "Ti 2p₃/₂ binding energy from the Fermi level, eV": {"r²SCAN": 455.05, "LAK": 454.92, "PBEsol": 455.5}, "standard_deviation_of_their_initial_state_shifts_in_PBEsol_eV": 0.02}, {"line": "N 1s", "layer": "electrode", "inner_atoms": 13, "of_which_a_hole_counts_in_the_mean": 1, "shift_eV": "the zero", "N 1s binding energy from the Fermi level, eV": {"r²SCAN": 397.26, "LAK": 397.21, "PBEsol": 397.47}, "standard_deviation_of_their_initial_state_shifts_in_PBEsol_eV": 0.02}, {"line": "Ta 4f", "layer": "amorphous Ta₂O₅", "inner_atoms": 14, "of_which_a_hole_counts_in_the_mean": 1, "shift_eV": "the zero", "standard_deviation_of_their_initial_state_shifts_in_PBEsol_eV": 0.29, "part of the line that is screening by the other layers, in the continuum model, eV": -0.37}, {"line": "O 1s", "layer": "amorphous Ta₂O₅", "inner_atoms": 31, "of_which_a_hole_counts_in_the_mean": 3, "shift_eV": "the zero", "O 1s binding energy from the Fermi level, eV": {"r²SCAN": 530.4, "LAK": 530.43, "PBEsol": 530.49}, "standard_deviation_of_their_initial_state_shifts_in_PBEsol_eV": 0.34, "part of the line that is screening by the other layers, in the continuum model, eV": -0.33}], "the_same_atoms_in_the_clean_stack": [{"atom": "Ti126", "place": "in the electrode's outer plane at interface 1", "bonds_angstrom": {"O234": 1.838, "N114": 2.108, "N115": 2.134, "N122": 2.143, "N106": 2.166, "N92": 2.279}, "bader_charge": 2.07, "Ti 2p shift, eV": {"r²SCAN": 1.04, "LAK": 1.11, "PBEsol": 0.87}, "parts_of_PBEsol's_shift_eV": {"initial_state": 0.7, "final_state": 0.17}, "Ti 2p₃/₂ binding energy from the Fermi level, eV": {"r²SCAN": 456.09, "LAK": 456.03, "PBEsol": 456.37}}, {"atom": "Ta157", "place": "3.8 Å into the amorphous Ta₂O₅ from the electrode's outer plane at interface 1", "bonds_angstrom": {"O185": 1.866, "O234": 1.887, "O268": 1.894, "O209": 1.935, "O181": 2.024}, "bader_charge": 3.02}, {"atom": "O268", "place": "5.3 Å into the amorphous Ta₂O₅ from the electrode's outer plane at interface 1", "bonds_angstrom": {"Ta157": 1.894, "Ta141": 1.896}, "bond_angles_degrees": [152], "bader_charge": -1.18, "O 1s shift, eV": {"r²SCAN": 0.09, "LAK": 0.12, "PBEsol": 0.07}, "parts_of_PBEsol's_shift_eV": {"initial_state": 0.0, "final_state": 0.07}, "O 1s binding energy from the Fermi level, eV": {"r²SCAN": 530.49, "LAK": 530.55, "PBEsol": 530.55}, "its_gain_of_electrons_with_the_hole_in_r²SCAN": 0.0}], "with_the_defect": [{"place": "2.0 Å into the amorphous Ta₂O₅ from the electrode's outer plane at interface 1", "new_bonds_angstrom": {"Ti126–N283": 1.77, "Ta157–N283": 1.88}, "atoms_with_a_hole": [{"atom": "N283", "which": "added", "place": "2.0 Å into the amorphous Ta₂O₅ from the electrode's outer plane at interface 1", "bonds_angstrom": {"Ti126": 1.766, "Ta157": 1.878}, "bond_angles_degrees": [169], "bader_charge": -1.3, "N 1s shift, eV": {"r²SCAN": -1.96, "LAK": -1.98, "PBEsol": -1.91}, "parts_of_PBEsol's_shift_eV": {"initial_state": -2.07, "final_state": 0.16}, "N 1s binding energy from the Fermi level, eV": {"r²SCAN": 395.31, "LAK": 395.22, "PBEsol": 395.56}, "its_gain_of_electrons_with_the_hole_in_r²SCAN": 0.0}, {"atom": "Ti126", "which": "bonded to the added N", "place": "0.3 Å outside the electrode's outer plane at interface 1", "bonds_angstrom": {"N283": 1.766, "N114": 2.129, "N115": 2.162, "N122": 2.177, "N106": 2.214, "N92": 2.425}, "bader_charge": 1.99, "Ti 2p shift, eV": {"r²SCAN": 0.48, "LAK": 0.55, "PBEsol": 0.32}, "parts_of_PBEsol's_shift_eV": {"initial_state": -0.25, "final_state": 0.57}, "Ti 2p₃/₂ binding energy from the Fermi level, eV": {"r²SCAN": 455.53, "LAK": 455.47, "PBEsol": 455.82}, "change_eV": {"r²SCAN": -0.56, "LAK": -0.56, "PBEsol": -0.55}, "parts_of_PBEsol's_change_eV": {"initial_state": -0.95, "final_state": 0.4}}, {"atom": "Ta157", "which": "bonded to the added N", "place": "3.8 Å into the amorphous Ta₂O₅ from the electrode's outer plane at interface 1", "bonds_angstrom": {"N283": 1.878, "O185": 1.903, "O268": 1.918, "O209": 1.97, "O181": 2.039}, "bader_charge": 2.91, "parts_of_PBEsol's_shift_eV": {"initial_state": -0.4, "final_state": -0.28}, "Ta 4f binding energy from the Fermi level, less that of gaseous TaF₅ from the vacuum, eV": {"r²SCAN": -10.72, "LAK": -10.6, "PBEsol": -10.57}, "its_gain_of_electrons_with_the_hole_in_r²SCAN": 0.28}, {"atom": "O268", "which": "3.4 Å from the defect's centre", "place": "5.2 Å into the amorphous Ta₂O₅ from the electrode's outer plane at interface 1", "bonds_angstrom": {"Ta141": 1.866, "Ta157": 1.918}, "bond_angles_degrees": [157], "bader_charge": -1.18, "O 1s shift, eV": {"r²SCAN": -0.16, "LAK": -0.15, "PBEsol": -0.16}, "parts_of_PBEsol's_shift_eV": {"initial_state": -0.18, "final_state": 0.02}, "O 1s binding energy from the Fermi level, eV": {"r²SCAN": 530.24, "LAK": 530.28, "PBEsol": 530.32}, "its_gain_of_electrons_with_the_hole_in_r²SCAN": 0.0, "change_eV": {"r²SCAN": -0.25, "LAK": -0.27, "PBEsol": -0.23}, "parts_of_PBEsol's_change_eV": {"initial_state": -0.18, "final_state": -0.05}}], "near_atoms_angstrom": {"N283": [0.0, 0.0, 0.0], "Ti126": [-0.3, -0.12, -1.74], "Ta157": [0.05, 0.37, 1.84], "O209": [-1.79, -0.33, 1.82], "N114": [1.75, 0.29, -2.14], "O181": [2.08, 0.39, 2.02], "N115": [-0.78, 1.96, -2.04], "O212": [2.53, -1.63, 0.05], "N122": [0.08, -2.24, -2.07], "O275": [1.49, 2.71, 0.15], "Ti119": [1.32, 2.4, -1.6], "O185": [-0.6, 2.06, 2.42], "N106": [-2.43, -0.58, -2.09], "Ti125": [2.19, -1.81, -1.73], "O268": [0.27, -0.94, 3.22], "O222": [-3.26, 1.14, 0.04], "Ti109": [-2.91, 1.44, -1.7]}, "PBEsol's initial-state changes of the near atoms' lines, with no hole, eV": {"Ti126 2p": -0.95, "Ta157 4f": -0.53, "O209 1s": -0.11, "N114 1s": -0.09, "O181 1s": -0.09, "N115 1s": -0.11, "O212 1s": -0.06, "N122 1s": -0.13, "O275 1s": -0.04, "Ti119 2p": -0.01, "O185 1s": -0.16, "N106 1s": -0.11, "Ti125 2p": -0.02, "O268 1s": -0.18, "O222 1s": -0.03, "Ti109 2p": -0.03}}], "agreement_of_the_functionals_on_the_changes": {"margin": 0.1, "all methods": {"on_each_atom's_sign": {"agree": 2, "disagree": 0}, "on_each_pair's_order": {"agree": 1, "disagree": 0}}, "LAK against r²SCAN": {"on_each_atom's_sign": {"agree": 2, "disagree": 0}, "on_each_pair's_order": {"agree": 1, "disagree": 0}, "mean_difference": -0.01, "mean_absolute_difference_as_percent_of_the_mean_size": 2.5, "mean_absolute_difference_in_changes_between_atoms_as_percent_of_their_mean_size": 6.5}, "PBEsol against r²SCAN": {"on_each_atom's_sign": {"agree": 2, "disagree": 0}, "on_each_pair's_order": {"agree": 1, "disagree": 0}, "mean_difference": 0.015, "mean_absolute_difference_as_percent_of_the_mean_size": 3.7, "mean_absolute_difference_in_changes_between_atoms_as_percent_of_their_mean_size": 3.2}}, "median minutes for one hole on 32 CPUs, with each functional starting from the last one's orbitals": {"PBEsol": 14.3, "r²SCAN": 13.2, "LAK": 17.2}, "run_times": ["single points of the ground state in VASP, in PBEsol, then r²SCAN, then LAK, 2 runs (282 atoms): 2,340 to 2,592 s each on 32 vCPUs (AMD EPYC, Intel Xeon).", "single points with a core hole in VASP, in PBEsol, then r²SCAN, then LAK, 15 runs (282 atoms): 1,241 to 4,263 s each on 32 vCPUs (AMD EPYC, Intel Xeon)."]}